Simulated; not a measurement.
{"formula": "VTeS", "space_group": "C2/m", "property": "orbital make-up of the electronic states", "method": {"name": "r²SCAN+rVV10, with Löwdin's projections of the states", "program": "our DFT code", "known_error": "In our tests on 61 crystals, our DFT code and VASP agreed within 0.05 eV on a centre and 1 point on a share nine times in ten, but another choice of orbitals often changes a share by 10 to 60% of itself, and typically moves a centre by 0.1 eV, or by 0.3 for an early metal's d and 0.7 for a metal's p."}, "notes": ["Our DFT code projects the states on free atoms' orbitals, made orthogonal by Löwdin's method, and our own script averages over energy, so counts and shares are approximate.", "A shell's centre is the mean energy of the middle 80% of its filled states, over all its element's atoms, and its marks are the means around their 10% and 90% points. Its count includes its share of the bonds, so a formally empty shell has one too.", "Energies are from the Fermi level, and states are counted down to −17 eV. A shell may have gaps between its marks, so its centre is a mean and needn't be a level. Weight in a distant band can pull a mark far out, and the centre too.", "Densities of states are of both spins, and are converged to about 5%, except beside narrow peaks and in dips. Those at the Fermi level are averaged over about 0.1 eV, so beside a steep edge they take in its tail.", "The rest of the states lies in shells that aren't named, such as most elements' outer s, or in no orbital, as between the atoms. Most metals' empty p shells aren't projected on, so their neighbours' counts and shares take in part of that weight.", "These states are calculated without spin–orbit coupling, which would split Te 5p.", "The remaining notes are on the crystal's structure and ground state.", "Without a U, r²SCAN+rVV10 can turn an insulating sulfide or selenide with moments into a metal, as r²SCAN did GaV₄S₈ in our tests, though most such metals had no gap in HSE06 either.", "r²SCAN+rVV10 can give a metal moments that are too large, or that the real one lacks, and can choose the wrong order."], "caution": "The crystal's structure or ground state is in some doubt; see the notes after the results.", "structure": {"cell": {"a": 13.673, "b": 3.306, "c": 6.395, "beta": 115.67}, "sites": [["V", "4i", 0.2454, 0, 0.1932], ["Te", "4i", 0.123, 0, 0.4496], ["S", "4i", 0.3709, 0, 0.0377]], "relaxed_in": "r²SCAN+rVV10", "starting_structure": "a calculated one from the Alexandria database"}, "values": {"filled_shells": {"V 3d": {"electrons_per_atom": 3.8, "centre_eV": -2.41, "lower_mark_eV": -5.8, "upper_mark_eV": -0.5}, "Te 5s": {"electrons_per_atom": 1.9, "centre_eV": -11.27, "lower_mark_eV": -12.3, "upper_mark_eV": -7.9}, "Te 5p": {"electrons_per_atom": 4.2, "centre_eV": -2.88, "lower_mark_eV": -5.3, "upper_mark_eV": -0.9}, "S 3p": {"electrons_per_atom": 4.5, "centre_eV": -3.93, "lower_mark_eV": -5.4, "upper_mark_eV": -2.0}}, "states_at_the_fermi_level_per_eV_per_atom": 0.4, "mean_states_per_eV_per_atom_in_ranges_from_the_fermi_level": {"−1.5 to 0 eV": 0.58, "−0.3 to 0 eV": 0.43, "0 to 0.3 eV": 0.58, "0 to 1.5 eV": 0.68}, "shares_at_the_fermi_level_percent": {"V 3d": 68, "Te 5p": 22, "S 3p": 8, "Te 5s": 1, "the rest": 2}, "states_at_the_fermi_level_per_eV_per_atom_of_its_element": {"V 3d": 0.82, "Te 5s": 0.007, "Te 5p": 0.26, "S 3p": 0.097}}, "ground_state": {"method": "r²SCAN+rVV10", "program": "our DFT code", "energy_above_hull_meV_per_atom": 105, "magnetic_order": "antiferromagnetic", "kind_of_order_is_decided_in_this_method": false}, "notes_on_the_results": {"notes": ["Within 1.5 eV of the Fermi level the density of states, per eV and atom and averaged over about 0.1 eV, is highest (0.93) at +0.85 eV. Within 1.5 eV of the Fermi level it is lowest (0.39) at −0.35 eV.", "The remaining notes are on the crystal's structure and ground state.", "The magnetic order is undecided, since the lowest states are too close to rank with confidence."]}, "run_times": {"this_property": ["Our DFT code, r²SCAN+rVV10 single point with density of states (12 atoms, 198 k-points, 1,320-point k-mesh for the density of states, spin-polarised): 1.8 min on 16 vCPUs (AMD EPYC)."]}}